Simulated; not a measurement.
{"formula": "LuCo3", "space_group": "R-3m", "property": "relaxed structure and ground state", "method": {"name": "revPBE+D3", "program": "dft", "in_general": "The crystal is relaxed with density functional theory in a plane-wave PAW code, using revPBE+D3, with spin. That is revPBE, a GGA functional, with the D3(BJ) correction for dispersion forces. DFT starts from a learned potential's guess (PET-MAD or PET-OMat) where that lies near the starting structure, and from the starting structure too where the guess goes far. A few collinear magnetic orders are tried wherever a moment survives, and the relaxation keeps the starting symmetry unless such an order lowers it. All this is at 0 K, for perfectly ordered crystals, without zero-point energy, spin–orbit coupling or a Hubbard U."}, "values": {"volume_Å3_per_atom": 13.51, "density_g_per_cm3": 10.81, "formation_energy_eV_per_atom": -0.215, "band_gap_eV": 0.0, "magnetic_order": "ferromagnetic", "net_spin_moment_μB_per_formula_unit": 3.62, "largest_atomic_spin_moment_μB": 1.51}, "structure": {"cell": {"a": 4.862, "c": 23.765}, "sites": [["Lu", "3a", 0, 0, 0], ["Lu", "6c", 0, 0, 0.1402], ["Co", "3b", 0, 0, 0.5], ["Co", "6c", 0, 0, 0.3349], ["Co", "18h", 0.1646, 0.8354, 0.2511]], "relaxed_in": "revPBE+D3", "starting_structure": "a calculated one from the Materials Project", "before_relaxation": {"space_group": "R-3m", "cell": {"a": 4.92, "c": 24.166}, "sites": [["Lu", "3a", 0, 0, 0], ["Lu", "6c", 0, 0, 0.1397], ["Co", "3b", 0, 0, 0.5], ["Co", "6c", 0, 0, 0.3346], ["Co", "18h", 0.1652, 0.8348, 0.2514]]}}, "notes_on_the_results": {"notes": ["Relaxed LuCo₃: space group R-3m, 12 atoms in the primitive cell, 13.51 Å³ per atom, 10.81 g/cm³", "Neighbours: Lu1 has 18 Co (6 at 2.81 and 12 at 3.12 Å) and 2 Lu at 3.33 Å. Lu2 has 12 Co (6 at 2.79, 3 at 2.88 and 3 at 2.98 Å) and 4 Lu (3 at 3.08 and 1 at 3.33 Å). Co1 has 6 Co at 2.46 Å and 6 Lu at 2.88 Å [icosahedron]. Co2 has 9 Co (3 at 2.39, 3 at 2.43 and 3 at 2.81 Å) and 3 Lu at 2.81 Å. Co3 has 7 Co at 2.39 to 2.46 Å and 5 Lu (2 at 2.79, 1 at 2.98 and 2 at 3.12 Å) [icosahedron].", "Formation energy: −0.215 eV per atom, from hcp Lu (space group P6_3/mmc) and ferromagnetic hcp Co (space group P6_3/mmc).", "Magnetism: ferromagnetic, with a net moment of 3.62 μB per formula unit (μ₀M = 0.781 T). The moments within atomic spheres, whose radii are about 0.4 of each atom's shortest bond and so grow with it, are Lu1 −0.13, Lu2 −0.16, Co1 1.30, Co2 1.51, Co3 1.35 μB.", "This is the lowest state found from 15 collinear starts. On the structure relaxed from parallel spins, rougher runs with fewer k-points give the states these energies in meV per Co, by the share of pairs that are opposed: parallel, 0; none of Co2–Co3 at 2.43 Å and half of Co1–Co3 at 2.46 Å, +25; all of Co2–Co3 at 2.43 Å and none of Co1–Co3 at 2.46 Å (0.9 to 1.2 μB on Co), +44. With each relaxed and with the full k-points, the best other state lies 22 meV per Co higher. The list leaves out the state without moments, which lies at +80.", "Band gap (revPBE+D3): none, so it is a metal. The density of states at the Fermi level, averaged over about 0.1 eV, is 1.20 per eV per atom. Its spin polarisation is 71%, in favour of the minority spin."]}, "run_times": {"this_calculation": ["revPBE+D3 single point, 5 runs: from 14 s (12 atoms, 64 k-points, spin-polarised) to 3.2 min (24 atoms, 98 k-points, spin-polarised, light settings) on 4 vCPUs (Intel Xeon), summing to 5.3 min.", "revPBE+D3 single point, 2 runs (spin-polarised): 17 s (12 atoms, 784 k-points) and 47 s (24 atoms, 392 k-points) on 16 vCPUs (AMD EPYC).", "revPBE+D3 relaxation, 2 runs (spin-polarised, 5 steps): 44 s (12 atoms, 256 k-points) and 65 s (24 atoms, 128 k-points) on 16 vCPUs.", "revPBE+D3 single point, with its SCF unconverged, 6 runs (spin-polarised, light settings): from 5.5 min to 14 min (both of those: 12 atoms, 196 k-points) on 4 vCPUs (Intel Xeon), summing to 51 min.", "revPBE+D3 single point, 7 runs (spin-polarised, light settings): from 85 s (12 atoms, 196 k-points) to 3.3 min (24 atoms, 98 k-points) on 16 vCPUs, summing to 16 min.", "revPBE+D3 single point, 5 runs (spin-polarised, light settings): from 89 s to 10 min (both of those: 12 atoms, 196 k-points) on 4 vCPUs (Intel Xeon), summing to 20 min.", "revPBE+D3 single point with band energies (12 atoms, 784 k-points, bands at 154 k-points, spin-polarised): 25 s on 16 vCPUs (AMD EPYC).", "s-dftd3, D3 dispersion energies at several volumes (12 atoms): 2 s on 4 vCPUs (AMD EPYC).", "Together these used 10 vCPU-hours."]}}